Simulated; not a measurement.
{"property": "capture of carriers at a defect's level", "host": "wurtzite AlN", "formula": "AlN", "space_group": "P6_3mc", "defect": "C on a site of N next to Li on a site of Al", "symbol": "C_N–Li_Al", "level": "(+2/+1)", "method": "Every value is calculated by DFT, and not measured, in our plane-wave PAW DFT code. Each is under its method's name: the screened hybrid HSE06; DD-r²SCAN, which is r²SCAN with a share of 1/ε∞ = 0.236 of unscreened exact exchange; the middle-range hybrid HISS; or plain r²SCAN, whose gap is too narrow. The cell has 160 sites, on r²SCAN's lattice, with one mean-value k-point and smooth cutoffs centred on 480 eV (HSE06 and HISS) and 510 eV (DD-r²SCAN and r²SCAN). Each charge's start came from a search of many sites, shapes and spins in r²SCAN and HSE06, on an earlier build. HSE06 relaxed those starts. To find two states that a downhill path joins, one charge's structure is then given the other charge and relaxed. Each method relaxed both states at those spins, and followed each along the line through the minima, with closed shells kept unpolarised. Lower electronic states were searched for at both minima's structures, and not at the other points. The points take a looser SCF tolerance than the default, which moved a test's energy by under 0.2 meV. Where the carrier leaves its orbital on the defect, the difference of the two curves is extended as a straight line. Levels have Kumagai and Oba's correction (Phys. Rev. B 89, 195205), and count from that method's own band edges. The ions beyond the cell are added, as a second vibration that a point charge displaces, to the relaxation energies, Huang–Rhys factors, light, barriers and cross-sections. Cross-sections follow Alkauskas, Yan and Van de Walle (Phys. Rev. B 90, 075202), on each method's anharmonic curves. All take HSE06's electron–phonon coupling with the bands within 26 meV of the edge, uncorrected for the cell's charge, and a point charge's Sommerfeld factor at HSE06's harmonic mean mass. That analysis is by our own code. There is no spin–orbit coupling, dispersion term, vibrational entropy or narrowing of the gap by vibrations.", "lab_check": {"result": "This kind missed most of the marks that were set before it was compared with measurements. Only its levels passed. The figures are HSE06's, mostly for Si, Ge and GaN, and no gate oxide or silicon nitride was checked.", "levels": "Passed in HSE06 and DD-r²SCAN, and missed in the other two. 55 of 57 were found, and missed by 0.13 eV on average (10% of the gap), and by up to 0.67. DD-r²SCAN's missed by 0.13, HISS's by 0.18 and r²SCAN's by 0.28. Differences within a host missed by 0.14 eV, which is 90% of their mean size, though those over 0.2 eV had the right sign in 93% of pairs. The only three in oxides (Ga₂O₃ and ZnO) were all about 0.4 eV too shallow (34 to 71% of their depth). HSE06's gaps of GaN and AlN are 8% too narrow, and the other hybrids' 5 to 16% too wide. Oxides' gaps may be further off.", "relaxation_energies": "Missed. 20 were too large by 0.17 eV on average (53% of the measured mean), as an offset and not a factor, and the other hybrids' were larger still. In GaN about 0.07 eV of that comes from how the measured ones are defined. Changes within a host were good to 28%, and those over 0.1 eV had the right sign in 96% of pairs. Ten phonon energies were 37% too low, largely as they leave out the ions beyond the cell.", "light": "Missed. All 16 energies were too low, by 0.45 eV on average (17%; DD-r²SCAN's missed by 12% and HISS's by 11%) and by up to 1.3 in ZnO, though changes over 0.2 eV within a host all had the right sign. Ten widths in GaN were within 11% on average, but their order was unreliable.", "cross_sections": "Missed badly. 30 of 44 got a value. The 16 that release under three times their relaxation energy were off by a median factor of 10, and by up to 10⁵. The other 14 were off by a median factor of about 6,000, and by up to 10¹⁰ or more, nearly all too low, as were all 7 at attractive centres.", "barriers": "Missed. The cross-sections' own had a value for only 11, which missed by 0.02 eV on average, or as much as their size. Of the 16 classical barriers on the curves, 8 were under 0.1 eV, and the rest were 0.12 to 2.3 eV. So a high barrier or a small cross-section here doesn't show that the real capture is slow."}, "known_error": "A random sample, of 69 levels of 25 defects, was repeated in HSE06 in a cell about twice as large, at one k-point. In gaps over 2 eV the levels moved by 0.3% of the gap on average, the relaxation energies by 1.5% of their mean and the barriers by 5% of theirs. In narrower gaps those were 1.3%, 7% and 27%, the last mostly in a few cases. Cross-sections typically moved under twofold, but at worst by over 10⁵ (in Ge). By the later, fuller set of those repeats, about one in nine distances between the minima, and one in seven Huang–Rhys factors, moved by 10% or more. Searching 26 crossings in all coordinates changed their barriers by about 20% of their mean, and lowered 5 by over 0.1 eV. In a small cell, VASP's HSE06 repeated 172 sums of the two relaxation energies to 0.3% of their mean in the wider gaps, and to 0.5% in the narrower. In one more it ended in another electronic state, and was 55% higher. A barrier that rests on an extended curve is rough. Searching 61 defects again, with three times the random moves, found a lower state at 7 of their 183 stable charges (4%).", "definitions": "Q is the mass-weighted distance along the straight line from the higher charge's minimum (x = 0) to the lower's (x = 1). A charge's relaxation energy is its energy at the other's structure above its own minimum. Its phonon energy is from the cell's curvature along Q about that minimum, and its Huang–Rhys factor counts the phonons in its relaxation. A barrier on the curves is the least classical energy at which the two states meet, with the carrier at its band's edge. Tunnelling or a crossing off the line can make a real activation energy far lower, and a repulsive centre's field adds to it. Marcus's is (released − λ)²/4λ, for the mean relaxation energy λ, where the two are within twofold. A capture is inverted if it releases more than the final charge's relaxation energy. Light's energies are vertical ones, between the level and that band's edge. They're given where they lie in the gap and both charges keep the carrier on the defect, and don't show that it glows. A width is at half height, for a Gaussian. It takes one vibration along the line for all those in the cell, and so is narrower than they would give wherever soft and stiff ones both take part. A cross-section is for direct capture by many phonons alone, into one final structure, and is the coefficient over √(3kT/m), with the density-of-states mass. It leaves out capture through excited or hydrogen-like states, other vibrations, Auger capture and light, so a real one can be far larger. The carrier is taken to be in its band, though many oxides trap holes by themselves. A host's atom between the sites, with an empty site beside it, has sometimes just swung aside by about 1 Å, with its bonds whole. A small v is a vacancy.", "notes_with_values_in_HSE06_unless_they_name_another_method": ["Some of these results are doubtful; see the notes after them."], "band_gap_eV": {"HSE06": 5.59, "DD-r²SCAN": 6.65, "HISS": 6.62, "r²SCAN": 4.91}, "level_above_valence_band_eV": {"HSE06": 2.44, "DD-r²SCAN": 3.0, "HISS": 3.0, "r²SCAN": 1.84}, "distance_between_the_minima_u½Å": {"HSE06": 2.13, "DD-r²SCAN": 2.11, "HISS": 2.14, "r²SCAN": 2.11}, "longest_move_of_an_atom_Å": {"HSE06": 0.34, "DD-r²SCAN": 0.33, "HISS": 0.34, "r²SCAN": 0.35}, "part_of_each_relaxation_energy_from_ions_beyond_the_cell_eV": 0.2, "states": [{"charge": 2, "net_spin_μB": 1, "structure_in_HSE06": "One C lies 0.82 Å from a 4-fold site of Al, with 3 N at 1.45 to 1.50 Å and 1 Li at 1.87 Å. One Li lies between the sites, with 1 C at 1.87 Å, 3 N at 2.00 to 2.10 Å and 3 Al at 2.34 to 2.60 Å. A 4-fold site of N is empty, 2.71 Å from the C and 1.27 Å from the Li. Those two atoms are 1.87 Å apart.", "relaxation_energy_eV": {"HSE06": 1.53, "DD-r²SCAN": 1.64, "HISS": 1.67, "r²SCAN": 1.5}, "phonon_energy_meV": {"HSE06": 45, "DD-r²SCAN": 47, "HISS": 47, "r²SCAN": 46}, "Huang_Rhys_factor": {"HSE06": 31.0, "DD-r²SCAN": 32.0, "HISS": 33.0, "r²SCAN": 30.0}}, {"charge": 1, "net_spin_μB": 0, "structure_in_HSE06": "One C lies between the sites, with 3 N at 1.54 to 1.61 Å, 1 Li at 1.89 Å and 2 Al at 2.20 to 2.22 Å. One Li lies 0.86 Å from a 4-fold site of Al, with 1 C at 1.89 Å, 4 N at 1.95 to 2.45 Å and 1 Al at 2.45 Å. A 4-fold site of N is empty, 2.97 Å from the C and 1.22 Å from the Li. Those two atoms are 1.89 Å apart.", "relaxation_energy_eV": {"HSE06": 1.37, "DD-r²SCAN": 1.48, "HISS": 1.48, "r²SCAN": 1.4}, "phonon_energy_meV": {"HSE06": 56, "DD-r²SCAN": 59, "HISS": 58, "r²SCAN": 57}, "Huang_Rhys_factor": {"HSE06": 23.0, "DD-r²SCAN": 24.0, "HISS": 24.0, "r²SCAN": 23.0}}], "electron_capture": {"reaction": "C_N–Li_Al(+2) + e⁻ → C_N–Li_Al(+1)", "centre": "attractive", "energy_released_eV": {"HSE06": 3.16, "DD-r²SCAN": 3.65, "HISS": 3.62, "r²SCAN": 3.06}, "barrier_on_the_curves_eV": {"HSE06": "not found, as the level stops moving", "DD-r²SCAN": "not found, as the level stops moving", "HISS": "not found, as the level stops moving", "r²SCAN": "not found, as the level stops moving"}, "Marcus's_barrier_eV": {"HSE06": 0.5, "DD-r²SCAN": 0.7, "HISS": 0.66, "r²SCAN": 0.45}, "emitted_light_eV": {"HSE06": 1.79, "DD-r²SCAN": 2.17, "HISS": 2.13, "r²SCAN": 1.67}, "its_width_at_0_K_eV": {"HSE06": 0.55, "DD-r²SCAN": 0.58, "HISS": 0.58, "r²SCAN": 0.56}, "absorbed_light_that_frees_the_carrier_eV": {"HSE06": 4.68, "DD-r²SCAN": 5.29, "HISS": 5.29, "r²SCAN": 4.56}, "no_cross_section": "The curves give none."}, "hole_capture": {"reaction": "C_N–Li_Al(+1) + h⁺ → C_N–Li_Al(+2)", "centre": "repulsive", "energy_released_eV": {"HSE06": 2.44, "DD-r²SCAN": 3.0, "HISS": 3.0, "r²SCAN": 1.84}, "barrier_rests_on_an_extended_curve_in": "HSE06, DD-r²SCAN, HISS and r²SCAN", "barrier_on_the_curves_eV": {"r²SCAN": 0.03}, "Marcus's_barrier_eV": {"HSE06": 0.17, "DD-r²SCAN": 0.33, "HISS": 0.32, "r²SCAN": 0.03}, "emitted_light_eV": {"HSE06": 0.91, "DD-r²SCAN": 1.36, "HISS": 1.33, "r²SCAN": 0.35}, "its_width_at_0_K_eV": {"HSE06": 0.68, "DD-r²SCAN": 0.72, "HISS": 0.73}, "absorbed_light_that_frees_the_carrier_eV": {"HSE06": 3.81, "DD-r²SCAN": 4.48, "HISS": 4.48, "r²SCAN": 3.24}, "direct_multiphonon_cross_section_at_300_K_cm²": {"HSE06": 9.2e-22, "DD-r²SCAN": 3.5e-23, "HISS": 5.6e-23, "r²SCAN": 1.6e-20}, "its_range_among_the_hybrids_in_decades": 1.4, "in_HSE06": {"coupling_eV_per_u½Å": 0.0016, "coupling_taken_at": "C_N–Li_Al(+2)", "Sommerfeld_factor_at_300_K": 0.0011, "coefficient_at_300_K_cm³_per_s": 8.5e-15, "cross_section_cm²": {"150 K": 7.9e-23, "450 K": 3.8e-21}, "its_activation_energy_near_300_K_eV": 0.09}}, "agreement_between_methods": {"the_level_lies": {"in the gap's lower half": "HSE06, DD-r²SCAN, HISS and r²SCAN"}, "the_electron's_capture_is": {"inverted": "HSE06, DD-r²SCAN, HISS and r²SCAN"}, "the_hole's_capture_is": {"inverted": "HSE06, DD-r²SCAN, HISS and r²SCAN"}, "range_of_λ_among_the_hybrids_as_percent_of_its_mean": 8}, "atoms_in_HSE06": {"orbital_that_takes_the_carrier": "By Löwdin's projections at x = 0.5 and one k-point, which can make like atoms differ, it has 50% on C1 (mostly p), 8% on N2 (mostly p), 7% on N3 (mostly p) and 6% on N1 (mostly p), and 1% on the half of the atoms that is furthest from the defect.", "bonds_and_near_distances_that_change_most_Å_from_+2_to_+1": ["N4–Li1 2.096 → 2.451", "Li1–N1 2.753 → 2.413", "Al4–C1 2.522 → 2.197", "Al5–C1 2.534 → 2.224", "Al7–Li1 2.604 → 2.791", "Al6–Li1 2.603 → 2.787"], "columns": "atom | place at x = 0, in Å from the defect's middle | move to x = 1, in Å | moments at x = 0 and 1, in μB | Bader charges likewise", "nearest_atoms": ["C1 | -1.12 -0.65 0.74 | -0.23 -0.13 0.03 | 0.45 0.00 | 0.69 0.13", "Li1 | 0.04 0.02 -0.57 | 0.00 -0.01 0.34 | 0.02 0.00 | 0.83 0.84", "N1 | -0.63 -0.36 2.07 | 0.00 0.00 -0.01 | 0.08 0.00 | -1.90 -1.97", "N2 | -1.85 0.42 -0.04 | 0.00 0.07 -0.06 | 0.08 0.00 | -1.92 -2.00", "N3 | -0.57 -1.81 -0.03 | 0.05 -0.04 -0.06 | 0.08 0.00 | -1.92 -2.00", "Al1 | 2.67 -0.20 0.37 | 0.04 -0.02 0.00 | 0.00 0.00 | 1.75 1.85", "Al2 | 1.16 2.42 0.37 | 0.00 0.03 -0.01 | 0.00 0.00 | 1.80 1.78", "N4 | -0.39 -0.23 -2.61 | 0.00 0.00 -0.02 | 0.01 0.00 | -2.50 -2.49", "Al3 | 1.23 0.71 -2.46 | -0.03 -0.02 0.18 | 0.00 0.00 | 2.31 2.19", "Al4 | -3.61 -0.33 0.45 | 0.11 -0.05 0.03 | 0.04 0.00 | 2.48 2.49", "Al5 | -2.10 -2.96 0.45 | 0.01 0.11 0.03 | 0.04 0.00 | 2.48 2.49", "Al6 | -0.49 -2.04 -2.08 | 0.00 0.01 0.02 | 0.01 0.00 | 2.48 2.48", "Al7 | -2.00 0.60 -2.08 | 0.01 0.00 0.02 | 0.01 0.00 | 2.48 2.48"]}, "curves_in_HSE06": {"columns": "x | Q in u½Å | the cell's energy in eV above its own minimum, of C_N–Li_Al(+2) | of C_N–Li_Al(+1). Brackets mark a point that the curve leaves out, as one charge's electrons are changing their state there or before it, and a dash one that wasn't obtained.", "points": ["-1.50 | -3.19 | 2.664 | (4.776)", "-1.18 | -2.51 | 1.479 | (3.603)", "-0.78 | -1.66 | 0.599 | 2.609", "-0.34 | -0.73 | 0.118 | 1.785", "0.00 | 0.00 | 0.000 | 1.173", "0.25 | 0.53 | 0.074 | 0.739", "0.50 | 1.06 | 0.311 | 0.363", "0.75 | 1.60 | 0.729 | 0.099", "1.00 | 2.13 | 1.327 | 0.000", "1.30 | 2.78 | (2.183) | 0.170", "1.56 | 3.33 | – | 0.619", "1.83 | 3.90 | – | 1.417", "2.10 | 4.48 | – | 2.620"]}, "host_crystal": {"primitive_cell_Å": ["3.1071 0.0000 0.0000", "-1.5536 2.6908 0.0000", "0.0000 0.0000 4.9789"], "supercell_matrix": [[-4, 0, 0], [1, -2, 2], [2, 5, 0]], "nearest_image_Å": 12.4, "means_over_directions_in_r²SCAN": {"optical_permittivity": 4.24, "static_permittivity": 8.23, "mean_longitudinal_optical_phonon_meV": 113}, "masses_of_one_band_and_valley_in_HSE06": {"electron": {"density_of_states": 0.3, "harmonic_mean": 0.3}, "hole": {"density_of_states": 1.6, "harmonic_mean": 0.64}}}, "notes_on_the_results": {"notes_with_values_in_HSE06_unless_they_name_another_method": ["In C_N–Li_Al(+2), Li has left its site.", "The search for starts, in HSE06 or r²SCAN, met a state a little under its own lowest C_N–Li_Al(+2), at this charge or another, in which the host had rearranged further or another defect had formed. That state wasn't taken as a start.", "This C_N–Li_Al(+1) lies 0.16 eV above the lowest that was found at that charge, and so is metastable. The level between the two charges' lowest states is at 2.27 eV from the valence band's edge.", "In C_N–Li_Al(+1), C has left its site.", "C_N–Li_Al(+1) is never the lowest charge (a negative U), by at least 0.48 eV: +2 and -1 are equal at 1.79 eV from the valence band's edge.", "In HSE06, DD-r²SCAN, HISS and r²SCAN the level stops moving along the line before it reaches the conduction band. An excited state, which an extended curve may follow, or other motions could still take it there, so this doesn't show that electrons are captured slowly."]}, "run_times": ["HSE06 relaxation and search for lower electronic states in our DFT code, 4 runs (160 atoms): 22 to 27 s each on one H100.", "HSE06 in our DFT code: both charges' relaxations, the points of both curves, and the searches for lower electronic states (160 atoms): 130 s on one H100.", "HSE06 relaxation of the perfect supercell, and band edges in the primitive cell, in our DFT code (160 atoms): 16 s on one H200.", "HSE06 electron–phonon couplings with the band edges in our DFT code (160 atoms): 85 s on one H100.", "DD-r²SCAN in our DFT code: both charges' relaxations, the points of both curves, and the searches for lower electronic states (160 atoms): 145 s on one H100.", "DD-r²SCAN relaxation of the perfect supercell, and band edges in the primitive cell, in our DFT code (160 atoms): 17 s on one H200.", "HISS in our DFT code: both charges' relaxations, the points of both curves, and the searches for lower electronic states (160 atoms): 148 s on one H100.", "HISS relaxation of the perfect supercell, and band edges in the primitive cell, in our DFT code (160 atoms): 34 s on one H200.", "r²SCAN in our DFT code: both charges' relaxations, the points of both curves, and the searches for lower electronic states (160 atoms): 416 s on 32 vCPUs (Intel Xeon 6975P-C).", "r²SCAN relaxation of the perfect supercell, and band edges in the primitive cell, in our DFT code (160 atoms): 12 s on one H200."]}